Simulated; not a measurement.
{"formula": "OsHBrCl6", "space_group": "P1", "property": "effective masses", "method": {"name": "r²SCAN+rVV10 without spin–orbit coupling or phonons, as the bare bands' conductivity masses, averaged over each edge's carriers at 300 K", "program": "The DFT code and BoltzTraP2 26.3.1"}, "notes": ["The layers lie in the bc plane.", "A carrier's mass is the harmonic mean over directions.", "The distance to the next band is the least at one k-point, among the states within 0.1 eV of the edge.", "Spin–orbit coupling on its heavy atoms can change the masses markedly.", "The moments are held in their order, which a real crystal may have lost at 300 K. Another order, even of nearly the same energy, can halve or double a heavy mass.", "Values are capped at 50 mₑ. A heavier mass is only rough, and the interpolation's noise can make it far too light.", "The remaining notes are on the crystal's structure and ground state.", "The ground state's two gaps alone don't show whether spin–orbit coupling has inverted the bands.", "Without a U, the gap in r²SCAN+rVV10 of a compound with moments on an open d shell can be several times too narrow.", "The magnetic orders were compared without spin–orbit coupling, which is strong on Os, and can change which is lowest.", "r²SCAN+rVV10 can choose the wrong magnetic order, or give one to a crystal that really has none."], "caution": "Some of these results are doubtful; see the notes after them.", "structure": {"cell": {"a": 6.059, "b": 6.063, "c": 7.265, "alpha": 91.14, "beta": 90.66, "gamma": 119.83}, "sites": [["Os", "1a", 0, 0, 0], ["H", "1a", 0.0029, 0.4936, 0.0203], ["Br", "1a", 0.3127, 0.1574, 0.5081], ["Cl", "1a", 0.0021, 0.6643, 0.8394], ["Cl", "1a", 0.008, 0.3435, 0.1731], ["Cl", "1a", 0.315, 0.3025, 0.8153], ["Cl", "1a", 0.3362, 0.0326, 0.183], ["Cl", "1a", 0.6966, 0.9832, 0.8077], ["Cl", "1a", 0.712, 0.7265, 0.2022]], "relaxed_in": "r²SCAN+rVV10", "starting_structure": "a calculated one from the Alexandria database"}, "values": {"electron_mass_mₑ": 3.8, "electron_masses_by_direction_mₑ": {"along c": 1.4, "at 20° from the normal to the ac plane": 17, "at 20° from a": 39}, "electron_mass_within_layers_mₑ": 2.7, "electron_density_of_states_mass_mₑ": 4.5, "effective_density_of_conduction_states_at_300_K_per_cm3": 2.4e+20, "distance_to_the_next_conduction_band_of_its_spin_eV": 0.34, "hole_mass_mₑ": 3.1, "hole_masses_by_direction_mₑ": {"along c": 1.1, "at 6° from the normal to the ac plane": 23, "at 7° from a": "over 50"}, "hole_mass_within_layers_mₑ": 2.1, "hole_density_of_states_mass_mₑ": 6.2, "effective_density_of_valence_states_at_300_K_per_cm3": 3.8e+20, "distance_to_the_next_valence_band_of_its_spin_eV": 0.32}, "ground_state": {"method": "r²SCAN+rVV10", "program": "dft", "energy_above_hull_meV_per_atom": 82, "magnetic_order": "antiferromagnetic"}, "notes_on_the_results": {"notes": ["Holes: 1.09 mₑ along c, 23.3 at 6° from the normal to the ac plane and 56 at 7° from a, with a harmonic mean of 3.08. Within the layers the mass runs from 1.09 mₑ along c to 25.7 at 2° from b, with a harmonic mean of 2.10. Their density-of-states mass, with all bands and valleys, is 6.17 mₑ. At the edge's own wavevector, the next band of its spin lies 0.52 eV lower. Among the states within 0.1 eV of the edge, that vertical distance falls to about 0.32 eV.", "The gap of these bands, 0.33 eV, is well under HSE06's, 1.30, so their edges may be other states than the real ones, or have other shapes.", "The magnetic cell is twice as large as the crystal's primitive cell. That folds the bands, so the next band can be the same one, brought from another wavevector.", "The remaining notes are on the crystal's structure and ground state.", "The crystal's relaxation began in space group C2 with 9 atoms in the primitive cell, and didn't keep that symmetry.", "The pattern of the opposed spins is in doubt, since the order that was lowest in rougher runs seems to lack a change of structure by which the ground state gained."], "on_the_method": {"known_error": "We have no test on magnets or on bands as narrow as its electrons' and holes', whose masses depend strongly on the functional, and whose real carriers often hop as small polarons."}}, "run_times": {"this_property": ["r²SCAN+rVV10 single point with band energies, 6 runs (18 atoms, 192 k-points, spin-polarised): from 30 s (bands at 1 k-point) to 3.1 min (bands at 293 k-points) on 16 vCPUs, summing to 11 min.", "BoltzTraP2, band interpolation and Boltzmann transport (18 atoms, 8 bands, 574 irreducible k-points): 6 s on 4 vCPUs (Intel Xeon).", "Together these used 3.1 vCPU-hours."]}}